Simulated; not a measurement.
{"material": "amorphous Ge₃₈Ga₂₉Se₃₃", "nominal_atomic_percent": {"Ga": 29.0, "Ge": 38.0, "Se": 33.0}, "how_its_cells_were_made": "A learned potential (a NEP) cooled 6 melts of about 100 atoms (starting temperature 1200 K) at 0.7 K/ps, under 0.3 GPa, and another, PET-MAD, annealed them. VASP, in r²SCAN+rVV10 without spin, then relaxed each glass's atoms and volume at 0 K. The melts were cooled under a load, which was chosen to bring six trial glasses near their measured densities. So fast a quench leaves more disorder than a real glass has, and the composition may really crystallise or unmix.", "cell": "Number 2 of 6. One cell's values scatter about the glass's.", "atoms_in_the_cell": {"Ga": 30, "Ge": 39, "Se": 34}, "structure": {"method": "A learned potential's quench, last relaxed in r²SCAN+rVV10 by our DFT code.", "cubic_cell_side_angstrom": 13.615, "positions_angstrom": {"Ga": [[1.61, 9.22, 0.12], [8.91, 7.47, 7.07], [1.86, 4.65, 11.3], [12.04, 0.84, 3.02], [0.95, 13.21, 8.6], [7.08, 13.48, 10.5], [9.8, 11.92, 8.23], [5.12, 4.64, 10.93], [12.86, 10.6, 12.01], [1.93, 0.02, 4.67], [1.64, 12.84, 0.95], [9.39, 1.38, 0.07], [11.5, 4.66, 2.23], [5.76, 9.17, 5.19], [9.04, 12.07, 4.17], [5.1, 10.41, 0.79], [12.36, 2.62, 13.03], [4.76, 6.51, 6.64], [9.24, 10.54, 10.14], [11.82, 7.22, 4.77], [3.28, 12.51, 11.51], [5.14, 4.35, 1.16], [6.87, 3.38, 4.84], [2.57, 6.95, 7.45], [4.7, 2.1, 12.65], [12.91, 11.41, 5.4], [3.7, 6.28, 0.74], [8.8, 10.26, 2.56], [10.0, 2.25, 9.83], [6.13, 7.0, 2.9]], "Ge": [[5.87, 13.08, 6.1], [1.23, 3.43, 7.66], [11.92, 5.78, 6.77], [8.68, 1.3, 6.97], [9.51, 6.15, 10.62], [10.9, 8.89, 2.08], [1.77, 9.23, 7.26], [1.16, 9.86, 4.94], [3.7, 11.98, 2.01], [13.29, 4.05, 5.77], [12.9, 6.73, 8.79], [0.55, 7.67, 3.93], [6.77, 1.55, 8.76], [5.19, 0.37, 2.15], [11.88, 5.57, 10.67], [1.37, 5.48, 9.02], [7.48, 0.13, 1.18], [9.26, 3.24, 5.45], [11.48, 10.5, 7.11], [5.79, 1.21, 4.36], [4.7, 0.65, 7.9], [8.78, 4.33, 9.19], [11.51, 3.02, 4.14], [13.19, 9.27, 8.36], [12.36, 6.9, 12.62], [9.61, 5.11, 7.03], [3.59, 2.68, 7.0], [13.39, 5.77, 0.93], [4.6, 11.11, 5.83], [8.23, 12.58, 6.42], [10.39, 8.2, 13.39], [3.74, 10.5, 8.06], [5.36, 9.16, 9.56], [3.27, 12.66, 9.09], [12.11, 3.05, 10.66], [2.88, 11.45, 4.24], [5.53, 4.26, 6.72], [1.6, 7.27, 1.67], [6.43, 4.0, 8.96]], "Se": [[3.84, 2.25, 1.29], [6.54, 8.18, 7.38], [10.77, 0.7, 8.1], [6.86, 10.96, 10.61], [0.42, 1.96, 9.47], [6.96, 4.73, 2.71], [8.48, 6.98, 12.59], [1.52, 5.64, 5.07], [0.9, 3.85, 13.51], [11.67, 0.53, 0.55], [5.44, 13.49, 12.35], [1.58, 0.26, 12.46], [10.2, 6.57, 3.03], [3.42, 2.81, 10.76], [13.61, 10.99, 0.69], [10.45, 10.46, 12.34], [11.52, 12.16, 3.56], [8.56, 0.68, 3.25], [5.57, 7.95, 0.76], [10.25, 3.78, 0.14], [9.32, 0.5, 11.4], [3.31, 2.06, 4.69], [0.4, 8.43, 11.7], [4.24, 7.39, 4.33], [0.11, 13.59, 6.31], [3.56, 6.37, 11.84], [7.65, 8.51, 3.92], [9.75, 8.21, 9.29], [13.07, 11.48, 9.75], [0.84, 0.87, 2.62], [7.49, 11.26, 0.63], [6.52, 3.75, 12.77], [3.57, 10.18, 12.37], [10.27, 9.03, 5.63]]}}, "density": {"method": "The volume that VASP's r²SCAN+rVV10 gave after the learned potential's quench.", "known_error": "It was about 4% under the measured density in 32 chalcogenide glasses and films.", "g_per_cm3": 5.01}, "thermal_conductivity": {"method": "Calculated by the harmonic theory of Allen and Feldman, in r²SCAN+rVV10 without spin, by our plane-wave PAW DFT code. That relaxed the cell's atoms again at its volume, to 0.003 eV/Å, and found its force constants by perturbation theory, at 420 eV and Γ. They were interpolated to 4×4×4 wavevectors, with the long-ranged forces of the Born charges. A mode's diffusivity sums its couplings to the others by the heat flux, and we gave that sum's delta function a Gaussian's standard deviation of 0.52 meV, which is four spacings of the lower half of the modes. The modes have Bose–Einstein statistics, and the structure is frozen at every temperature. Anharmonicity, the long free paths of sound waves, any electrons' heat and a film's interfaces are left out.", "known_error": "It usually reads low, and it failed its check on changes. For about 35 chalcogenide glasses and films at room temperature, it gave a median of about 0.75 of the measured value, and 0.6 to 1.15 for eight in ten. Most bulk selenides read about 0.7, as did Ge₂Sb₂Te₅, the best-measured film, while one laboratory's films and two Te-rich glasses mostly read high. It followed the changes among bulk Ge–Ga–Se glasses, but among like tellurides it did worse than assuming none. Other temperatures are unchecked, and many such glasses soften or crystallise below 600 K.", "cautions": ["Some of these results are doubtful; see the notes after them."], "at_300_k_w_per_m_k": 0.297, "along_x_y_and_z_at_300_k_w_per_m_k": [0.297, 0.297, 0.298], "by_temperature_w_per_m_k": {"100 K": 0.248, "150 K": 0.276, "200 K": 0.288, "250 K": 0.294, "300 K": 0.297, "400 K": 0.301, "500 K": 0.302, "600 K": 0.303}, "notes_on_the_results": {"cautions": ["In this cell, halving or doubling the Gaussian changes the value at 100 K by 11%."]}}, "dielectric_response": {"method": "Perturbation theory in r²SCAN+rVV10 by our DFT code, on one shifted k-point, with the ions' part from the harmonic modes at Γ. One soft mode can dominate that part in a cell.", "known_error": "These weren't checked against measurements, and defect levels in a quenched cell's gap can inflate them. In 99 chalcogenide cells the electronic constant was a median 6% above that of a method in VASP, and the static one 9%. In this cell, the program warned that the k-points may be too few for this response.", "electronic_dielectric_constant": 12.2, "static_dielectric_constant": 16.4, "mean_born_charges_e": {"Ga": 2.19, "Ge": 0.32, "Se": -2.3}}, "run_times": ["r²SCAN+rVV10 relaxation, perturbation theory with a field and Allen–Feldman sums in our DFT code (103 atoms): 3,578 s on 16 vCPUs (AMD EPYC)."]}